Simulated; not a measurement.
{"fragment": "cyclo[CH(Si)CHCHCHCH]", "formula": "SiC5H5", "face": "TiSi(210)", "about": "Part of a network of reactions for the thermal atomic layer deposition of TiSi on itself. The slab was cut from the crystal at rev-vdW-DF2's lattice (a = 6.520, b = 3.632, c = 4.994 Å), and is 8.2 Å thick, with its lowest 56% of atoms held and Si outermost. In rev-vdW-DF2 it had the lowest surface energy of 38 endings of 9 low-index faces that aren't polar, each in its smallest cell, at chemical potentials midway between those of the film's equilibria with its two neighbouring solids. In rev-vdW-DF2's tests of this slab with Cl, CO and an adatom, a finer k-mesh than the energies' moved an energy of adsorption by up to 0.005 eV (0.3%), a wider cell (where the site was the same) by 0.006 eV (0.4%), and more held layers by 0.03 eV (1.6%), where the percentages are of those energies' mean size.", "method": "Plane-wave PAW DFT. rev-vdW-DF2 made the structures and vibrations, from starts that learned potentials proposed, and r²SCAN+rVV10, optB88-vdW and RPBE are single points on those structures. optB88-vdW is close kin to rev-vdW-DF2, so their agreement shows little, and RPBE has no dispersion, so it binds large fragments too weakly. A star marks what is adsorbed. Each fragment is alone in its cell on a clean face, where a film that grows is crowded and rough. Energies are electronic, with no zero-point energy unless they say so. The slab is Ti32Si32, with its lowest 36 atoms held, in a cell of 0.97 nm² by 25 Å, with a dipole correction. Its k-mesh is 2×2 shifted for structures and 3×3 shifted for energies, which are extrapolated from a Gaussian smearing of 0.2 eV. Each energy had a search for lower electronic states. rev-vdW-DF2's also tested for a magnet, and the other methods have spin only where it found one. Free molecules and solids were relaxed in rev-vdW-DF2 too, in cells and meshes of their own, and each method has one cutoff for them and the slab. Atoms count as bonded within 1.22 times the sum of their covalent radii plus 0.1 Å, and hollows of different stacking aren't told apart. Wavenumbers are with the slab held still, so by the reduced mass the stretch of a bond to one of its atoms is too low, by up to about half where that atom is much the lighter.", "search": "The learned potential PET-MAD relaxed 112 starts, which were made by docking it at random sites. It then tried 96 changes to the lowest. Another learned potential relaxed 144 more starts. DFT relaxed 5 of the proposed structures.", "known_errors": ["Against 9 binding energies of H, O and small molecules on Ru, Rh and Ir, derived from measurements, the mean absolute error was 0.33 eV (29% of the mean size) in rev-vdW-DF2, 0.49 (43%) in r²SCAN+rVV10, 0.33 (29%) in optB88-vdW and 0.29 (25%) in RPBE. In rev-vdW-DF2, all of them were too strong. RPBE's error is mostly that of NH₃ and two alkanes, which it binds too weakly or not at all. In rev-vdW-DF2, 7 differences between them of over 0.2 eV (0.61 on average) were 25% off, and 100% had the right sign. So rev-vdW-DF2 missed our pass mark (0.2 eV and 25%, with differences under 50% off and 85% right in sign). Trends between faces are barely tested. No measured case had a halogen, a precursor or a large ligand, or was on Mo or a compound.", "A random 75 early fragments were searched again, about three times as hard and from another seed. In rev-vdW-DF2 that found a state over 0.1 eV lower (3% of a mean formation energy) in 6 of them, by at most 0.8 eV. The larger ones among them had had about 50 to 65 starts on PET-MAD, where later ones have 112."], "first_starts_that_became_something_else_on_PET-MAD": {"[CH]1[CH][CH]2[CH]3[CH]1[Si]23*": 11, "[CH]1[CH][CH]2[Si][CH]2[CH]1*": 7, "[CH]12[CH]3[CH]4[CH]5[CH]1[Si]2345*": 5, "(Cp)* + Si*": 3, "others": 7}, "formation_energy_eV": {"reaction": "SiH4(g) + 5 CH4(g) → cyclo[CH(Si)CHCHCHCH]* + 9.5 H2(g)", "rev-vdW-DF2": 5.27, "r²SCAN+rVV10": 6.13, "optB88-vdW": 5.37, "RPBE": 6.95, "range": "1.68 eV, 28% of their mean size (0.86 eV without RPBE)", "signs": "agree"}, "in_rev-vdW-DF2": {"bonded": "Si to 2 Si and 2 Ti; C to 1 Ti", "bonds_to_the_slab_Å": {"Si1–Si(s)": [2.46, 2.75], "Si1–Ti(s)": [2.47, 2.54], "C6–Ti(s)": [2.63]}, "own_bonds_Å": {"Si1–C2": 1.99, "C2–C4": 1.48, "C4–C6": 1.39, "C6–C8": 1.44, "C2–C10": 1.48, "C8–C10": 1.37}, "bader_charge_e": -0.46, "bader_charges_e": {"Si1": 0.18, "C2": -0.53, "C4": -0.13, "C6": -0.15, "C8": -0.03, "C10": -0.05}, "work_function_eV": {"clean": 4.59, "with_it": 4.11}, "d_band_centre_of_the_bonded_atoms_when_clean_eV": 1.03, "largest_move_of_a_slab_atom_Å": 0.24, "wavenumbers_cm-1": "65 81 93 131 165 198 212 251 417 563 647 714 737 792 806 834 878 890 947 978 1023 1054 1090 1220 1264 1364 1397 1494 3044 3064 3121 3138 3139", "poses_and_their_eV_above_it_on_the_structures_mesh": [["Si to 2 Si and 2 Ti; C to 1 Ti", 0.0], ["Si to 1 Si and 2 Ti", 0.2], ["Si to 2 Si and 3 Ti", 0.21], ["Si to 2 Si and 2 Ti; C to 1 Ti (×2); C to 1 Si", 0.27]], "structure_Å": "Si1 0.00 0.00 1.09; C2 -0.81 0.47 2.84; H3 -0.93 -0.45 3.41; C4 -2.02 1.16 2.34; H5 -2.95 0.66 2.09; C6 -1.81 2.53 2.42; H7 -2.55 3.30 2.22; C8 -0.51 2.76 3.03; H9 -0.08 3.74 3.20; C10 0.07 1.55 3.32; H11 1.05 1.40 3.75; Si(s) -1.47 0.01 -0.88; Ti(s) 0.88 1.25 -0.86; Ti(s) 0.29 -2.03 -0.42; Si(s) 2.45 -0.69 0.04; Ti(s) -1.90 2.40 -0.20"}, "run_times": ["a search for a fragment's poses with the learned potential PET-MAD (75 atoms): 552 s on 16 vCPUs (AMD EPYC).", "relaxations with a learned potential, and not DFT (75 atoms): 40 s on one shared H100.", "rev-vdW-DF2 relaxation of a slab, 6 runs (64 to 75 atoms): 52 to 363 s each on 16 vCPUs (AMD EPYC, Intel Xeon).", "rev-vdW-DF2 single point on a slab, with a search for lower electronic states, 3 runs (64 to 75 atoms): 60 to 497 s each on 16 vCPUs (AMD EPYC, Intel Xeon).", "r²SCAN+rVV10 single point on a slab, with a search for lower electronic states, 2 runs (64 to 75 atoms): 286 to 346 s each on 16 vCPUs (Intel Xeon).", "optB88-vdW single point on a slab, with a search for lower electronic states, 2 runs (64 to 75 atoms): 47 to 72 s each on 16 vCPUs (AMD EPYC, Intel Xeon).", "RPBE single point on a slab, with a search for lower electronic states, 2 runs (64 to 75 atoms): 32 to 98 s each on 16 vCPUs (Intel Xeon).", "rev-vdW-DF2 force constants of an adsorbate by finite differences in the DFT code, 2 runs (75 atoms): 465 to 754 s each on 16 vCPUs (AMD EPYC, Intel Xeon)."]}